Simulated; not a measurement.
{"formula": "La3Au3Si2", "space_group": "Cmcm", "property": "Mössbauer parameters", "of": {"nucleus": "197Au"}, "method": {"name": "r²SCAN", "program": "dft", "known_error": "Those of linear gold(I) were 11 to 38% too small, and those of square-planar gold(III) up to 1.9 mm/s off, most of all where the measured one is near zero."}, "notes": ["Spin–orbit coupling is left out, which can move the gradients at and beside Au. In our tests it moved some heavy elements' by next to nothing, and Bi's in Bi₂Se₃ by over half.", "The line was fitted to shifts from −1.47 to +2.45 mm/s, so one outside that range may be further off."], "values": {"sites": {"Au1": {"isomer_shift_mm_per_s": null, "quadrupole_splitting_mm_per_s": 2.69, "Vzz_1e21_V_per_m2": 23.9, "asymmetry": 0.6, "Vzz_axis": "along a"}, "Au2": {"isomer_shift_mm_per_s": null, "quadrupole_splitting_mm_per_s": 5.46, "Vzz_1e21_V_per_m2": 51.2, "asymmetry": 0.19, "Vzz_axis": "at 86° to its shortest bond (to Si)"}}}, "structure": {"cell": {"a": 4.361, "b": 11.337, "c": 16.025}, "sites": [["La", "4c", 0, 0.0876, 0.25], ["La", "8f", 0, 0.3754, 0.0898], ["Au", "4c", 0, 0.8065, 0.25], ["Au", "8f", 0, 0.0923, 0.0575], ["Si", "8f", 0, 0.3299, 0.6145]], "relaxed_in": "r²SCAN", "starting_structure": "a calculated one from the Alexandria database"}, "ground_state": {"method": "r²SCAN", "program": "dft", "energy_above_hull_meV_per_atom": 71, "magnetic_order": "none"}, "notes_on_the_results": {"notes": ["The parameters are for atoms at rest. Velocities are for the γ ray of 77.3 keV. The splitting has the sign of eQVzz, for the ground level's tabulated quadrupole moment Q of +547 mb (Stone, IAEA, INDC(NDS)-0833, 2021). A site's number counts its element's sites in the structure's order.", "At Au1 the isomer shift comes out as +5.16 mm/s.", "At Au2 the isomer shift comes out as +5.10 mm/s.", "By Löwdin's projections in the DFT code, Au1's d orbitals hold 9.57 electrons, and dxy + dx²−y² − (dxz + dyz)/2 − dz² is −0.05, with z along the axis of Vzz; Au2's d orbitals hold 9.54 electrons, and dxy + dx²−y² − (dxz + dyz)/2 − dz² is −0.04, with z along the axis of Vzz. These counts move charge from anions to cations, so they compare only between sites with like neighbours, and to about 0.03 electron. A positive imbalance makes Vzz more positive, but uneven p orbitals, which aren't counted, often outweigh it.", "The isomer shift is against a source in Pt, from the density at the nucleus by a straight line that is fitted to the measured shifts of 12 sites. It misses those by nearly a fifth of their range, so the shift isn't given as a value."]}, "run_times": {"this_property": ["r²SCAN single point with electric field gradients (16 atoms, 480 k-points): 2.2 min on 4 vCPUs (Intel Xeon).", "r²SCAN single point with electric field gradients on a coarser k-mesh as a check (16 atoms, 288 k-points): 68 s on 4 vCPUs (Intel Xeon).", "r²SCAN single point (16 atoms, 288 k-points): 37 s on 16 vCPUs (Intel Xeon).", "Together these used 23 vCPU-minutes."]}}